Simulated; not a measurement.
{"formula": "RbGeCl3", "space_group": "P2_1/m", "property": "phonon spectrum", "method": {"name": "harmonic phonons by finite displacements in r²SCAN+rVV10", "program": "Our DFT code for the forces and phonopy 4.13 for the dynamical matrices, with our own scripts for the force constants, their interpolation and the sums", "known_error": "In our tests of r²SCAN, 11 of 136 crystals with a measured structure had an imaginary mode, and in 7 crystals whose lowest mode was at 20i to 73i cm⁻¹, VASP's lay within 9 cm⁻¹ of it. Those tests had phonopy's usual interpolation, and not this one, which hasn't been tested against measurement. It's least sure for the softest sound waves, which it can make too stiff or too soft, above all in layers, chains or molecules."}, "notes": ["The force constants are from frozen waves at 8 distinct wavevectors, on a superlattice that is at least 11 Å across.", "The LO–TO splitting is from Born charges and ε∞ found by perturbation theory in our DFT code with r²SCAN.", "The optical frequencies at Γ are without the shift of the longitudinal modes.", "The zone's boundary is listed only where a wave doubles the cell.", "A negative frequency is an imaginary one.", "Wavevectors q are in the reciprocal axes of the conventional cell.", "The remaining notes are on the crystal's structure and ground state.", "The gap of a halide in r²SCAN+rVV10 is typically 25 to 35% too narrow, by our tests."], "caution": "Some of these results are doubtful; see the notes after them.", "structure": {"cell": {"a": 5.759, "b": 6.874, "c": 7.743, "beta": 105.28}, "sites": [["Rb", "2e", 0.177, 0.25, 0.2901], ["Ge", "2e", 0.4235, 0.25, 0.8811], ["Cl", "2e", 0.8239, 0.25, 0.8679], ["Cl", "4f", 0.3078, 0.0022, 0.6745]], "relaxed_in": "r²SCAN+rVV10", "starting_structure": "a measured one from the Crystallography Open Database"}, "values": {"has_imaginary_modes": true, "most_imaginary_frequency_cm-1": -17, "most_imaginary_at": "q = (0, 0, 1/2)", "highest_frequency_cm-1": 340, "optical_frequencies_at_gamma_cm-1": [2, 40, 48, 49, 64, 66, 66, 68, 82, 83, 87, 90, 97, 97, 103, 138, 141, 154, 154, 178, 180, 251, 251, 260, 281, 321, 327], "highest_longitudinal_frequency_at_gamma_cm-1": 340, "frequencies_at_zone_boundary_cm-1": {"q = (0, 0, 1/2)": [-17, 23, 26, 30, 33, 51, 52, 60, 64, 65, 73, 76, 79, 82, 94, 94, 100, 111, 136, 143, 155, 156, 181, 182, 252, 253, 268, 273, 327, 340], "q = (1/2, 0, 0)": [-10, 38, 42, 46, 46, 47, 63, 65, 69, 71, 71, 71, 82, 85, 86, 92, 94, 100, 141, 145, 154, 159, 180, 181, 268, 272, 273, 299, 328, 328], "q = (1/2, 0, 1/2)": [13, 41, 42, 43, 44, 44, 62, 66, 69, 69, 73, 75, 86, 86, 89, 91, 91, 97, 141, 144, 155, 155, 179, 183, 265, 276, 278, 286, 329, 331], "q = (0, 1/2, 0)": [30, 30, 39, 39, 42, 42, 52, 52, 62, 62, 85, 85, 90, 90, 94, 94, 106, 106, 145, 145, 149, 149, 174, 174, 247, 247, 302, 302, 318, 318], "q = (0, 1/2, 1/2)": [31, 31, 43, 43, 49, 49, 55, 55, 62, 62, 73, 73, 92, 92, 98, 98, 106, 106, 144, 144, 150, 150, 174, 174, 248, 248, 288, 288, 324, 324], "q = (1/2, 1/2, 0)": [36, 36, 46, 46, 50, 50, 62, 62, 68, 68, 71, 71, 79, 79, 97, 97, 111, 111, 145, 145, 151, 151, 174, 174, 272, 272, 292, 292, 324, 324], "q = (1/2, 1/2, 1/2)": [37, 37, 46, 46, 46, 46, 65, 65, 70, 70, 73, 73, 84, 84, 90, 90, 112, 112, 145, 145, 149, 149, 174, 174, 273, 273, 289, 289, 325, 325]}, "dispersion_cm-1": {"(ζ, 0, 0)": {"ζ = 0": [0, 0, 0, 2, 40, 48, 49, 64, 66, 67, 68, 82, 83, 87, 90, 97, 97, 111, 138, 141, 154, 157, 178, 180, 251, 260, 281, 302, 322, 327], "ζ = 1/4*": [-8, 24, 27, 44, 47, 51, 54, 56, 65, 69, 72, 75, 77, 85, 86, 95, 100, 107, 141, 142, 154, 158, 178, 181, 262, 263, 278, 300, 324, 328], "ζ = 1/2": [-10, 38, 42, 46, 46, 47, 63, 65, 69, 71, 71, 71, 82, 85, 86, 92, 94, 100, 141, 145, 154, 159, 180, 181, 268, 272, 273, 299, 328, 328]}, "(0, ζ, 0)": {"ζ = 0": [0, 0, 0, 2, 40, 48, 55, 64, 66, 66, 69, 82, 83, 87, 90, 97, 103, 106, 140, 141, 154, 154, 178, 180, 251, 251, 281, 306, 321, 327], "ζ = 1/24*": [-5, 3, 7, 8, 40, 47, 54, 63, 66, 66, 70, 82, 83, 87, 90, 97, 103, 106, 140, 141, 154, 154, 178, 180, 251, 251, 281, 306, 321, 327], "ζ = 1/4*": [15, 19, 26, 34, 42, 46, 52, 55, 62, 66, 81, 83, 87, 89, 94, 94, 100, 107, 142, 143, 152, 152, 175, 177, 249, 249, 288, 307, 320, 322], "ζ = 1/2": [30, 30, 39, 39, 42, 42, 52, 52, 62, 62, 85, 85, 90, 90, 94, 94, 106, 106, 145, 145, 149, 149, 174, 174, 247, 247, 302, 302, 318, 318]}, "(0, 0, ζ)": {"ζ = 0": [0, 0, 0, 2, 40, 48, 49, 64, 66, 66, 68, 82, 83, 90, 97, 97, 98, 105, 138, 141, 154, 155, 180, 185, 251, 254, 260, 281, 327, 340], "ζ = 1/4*": [-14, 16, 16, 30, 38, 41, 50, 63, 65, 67, 70, 80, 83, 88, 90, 96, 100, 109, 137, 142, 154, 156, 180, 184, 251, 253, 263, 278, 327, 340], "ζ = 1/2": [-17, 23, 26, 30, 33, 51, 52, 60, 64, 65, 73, 76, 79, 82, 94, 94, 100, 111, 136, 143, 155, 156, 181, 182, 252, 253, 268, 273, 327, 340]}}, "density_of_states": {"bin_width_cm-1": 20, "percent_of_modes": [1, 8, 15, 16, 14, 5, 1, 13, 5, 1, 0, 0, 3, 6, 5, 1, 6], "percent_imaginary": 0.4}, "mean_frequency_cm-1": null, "zero_point_energy_meV_per_atom": null, "vibrational_entropy_J_per_K_mol_atoms": null, "isochoric_heat_capacity_J_per_K_mol_atoms": null}, "ground_state": {"method": "r²SCAN+rVV10", "program": "our DFT code", "energy_above_hull_meV_per_atom": 0, "magnetic_order": "none"}, "notes_on_the_results": {"notes": ["For the interpolation, each force constant, apart from the dipoles' part, which is summed by Ewald's method, is shared among its pair's periodic images, with weights that fall as the seventh power of their distance, and the shares are then adjusted to meet Born and Huang's conditions of rotational invariance and zero stress. That leaves the modes at the superlattice's own wavevectors as they were calculated.", "There are imaginary modes at 2 of the 8 wavevectors that were calculated. The lowest calculated mode is 17i cm⁻¹ at q = (0, 0, 1/2). It has 52% of its kinetic energy on Cl and 44% on Ge. So the crystal would probably distort at 0 K, unless zero-point motion prevents it. Heat can make such a structure stable, which harmonic phonons can't show.", "The sums over the modes don't count as values, since they need every mode to be real. With every imaginary mode, which is 0.4% of all, taken as a real one of the same size, the sums over the zone give a mean frequency of 129 cm⁻¹, a zero-point energy of 24.1 meV per atom, and at 298 K an entropy of 43.8 and a heat capacity of 23.8 J/(K·mol of atoms). The lowest gap in the spectrum runs from 112 to 136 cm⁻¹.", "The dispersion's lines are in the reciprocal axes of the conventional cell, and run from Γ up to the wave that doubles the primitive cell. A point with * is interpolated, which is least sure for the lowest branches, and can make a real mode imaginary, or an imaginary one real. At ζ = 0 the longitudinal modes have their shift for that direction."]}, "run_times": {"this_property": ["Our DFT code, r²SCAN+rVV10 single point, 19 runs (10 atoms, 48 k-points): 16 to 24 s each on 4 vCPUs (AMD EPYC), summing to 7.1 min.", "Our DFT code, r²SCAN+rVV10 single point, 59 runs (20 atoms, 24 k-points): 7 to 19 s each on 16 vCPUs (AMD EPYC), summing to 13 min.", "Our DFT code, r²SCAN DFPT permittivity and Born charges with their ground state (10 atoms, 36 k-points, further k-points of its own for the field's response): 24 s on 16 vCPUs (AMD EPYC).", "phonopy, phonon spectrum and thermal properties from given force constants (10 atoms): 3 s on 4 vCPUs (AMD EPYC).", "phonopy, phonon spectrum and thermal properties from given force constants (10 atoms): 15 s on 1 vCPU (Intel Xeon).", "phonopy, phonon density of states from given force constants (10 atoms): 4 s on 1 vCPU (Intel Xeon).", "phonopy, phonon dispersion from given force constants (10 atoms): 1 s on 1 vCPU (Intel Xeon).", "Together these used 3.9 vCPU-hours."]}}